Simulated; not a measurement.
{"formula": "C31H41ClCuN5O", "space_group": "P1", "property": "band gap", "method": {"name": "HSE06, without phonons or spin–orbit coupling, but for the values that name the coupling", "program": "dft", "known_error": ""}, "notes": ["Coordinates of k are in the reciprocal axes of the conventional cell.", "The remaining notes are on the crystal's structure and ground state.", "r²SCAN binds monovalent Cu in halides too weakly against divalent Cu and the metal, by 0.3 to 0.5 eV for each Cu atom in our tests against measurement. So it makes the real CuCl, CuBr and CuI unstable, and halides with less Cu too stable."], "values": {"band_gap_eV": 3.07, "gap_type": "indirect, but nearly direct", "valence_top_at": "zone-boundary point k = (0.5, 0, 0)", "conduction_bottom_at": "zone-boundary point k = (0, 0.5, 0)", "least_direct_gap_eV": 3.1, "least_direct_gap_at": "Γ", "band_gap_with_spin_orbit_eV": 3.05}, "structure": {"cell": {"a": 8.33, "b": 9.485, "c": 9.746, "alpha": 103.15, "beta": 106.69, "gamma": 93.26}, "sites": [["N", "1a", 0, 0, 0], ["N", "1a", 0.0034, 0.1053, 0.7563], ["N", "1a", 0.3199, 0.2148, 0.9517], ["N", "1a", 0.4386, 0.1232, 0.6206], ["N", "1a", 0.9827, 0.6514, 0.5389], ["H", "1a", 0.0086, 0.9562, 0.4489], ["H", "1a", 0.0246, 0.2992, 0.6819], ["H", "1a", 0.0884, 0.8633, 0.1329], ["H", "1a", 0.0813, 0.6881, 0.635], ["H", "1a", 0.1201, 0.5172, 0.1389], ["H", "1a", 0.1279, 0.9075, 0.6113], ["H", "1a", 0.1556, 0.2405, 0.2162], ["H", "1a", 0.1537, 0.1664, 0.6364], ["H", "1a", 0.1793, 0.5455, 0.4162], ["H", "1a", 0.2155, 0.786, 0.3435], ["H", "1a", 0.2603, 0.2886, 0.4097], ["H", "1a", 0.2474, 0.5021, 0.8044], ["H", "1a", 0.3294, 0.3782, 0.2924], ["H", "1a", 0.3548, 0.8161, 0.1511], ["H", "1a", 0.3705, 0.6691, 0.3346], ["H", "1a", 0.389, 0.789, 0.5976], ["H", "1a", 0.3941, 0.9797, 0.292], ["H", "1a", 0.4582, 0.5307, 0.5469], ["H", "1a", 0.4966, 0.6197, 0.0202], ["H", "1a", 0.5086, 0.2121, 0.1418], ["H", "1a", 0.5139, 0.6225, 0.7374], ["H", "1a", 0.5187, 0.433, 0.6836], ["H", "1a", 0.5525, 0.8614, 0.291], ["H", "1a", 0.5755, 0.8241, 0.553], ["H", "1a", 0.5652, 0.9234, 0.0562], ["H", "1a", 0.632, 0.4707, 0.195], ["H", "1a", 0.5955, 0.2812, 0.5277], ["H", "1a", 0.6035, 0.0854, 0.8969], ["H", "1a", 0.6876, 0.1056, 0.3464], ["H", "1a", 0.7488, 0.6762, 0.6477], ["H", "1a", 0.7826, 0.1963, 0.7854], ["H", "1a", 0.8157, 0.8147, 0.184], ["H", "1a", 0.8094, 0.6409, 0.903], ["H", "1a", 0.7957, 0.0335, 0.5586], ["H", "1a", 0.8341, 0.4572, 0.8346], ["H", "1a", 0.8407, 0.9155, 0.6772], ["H", "1a", 0.9242, 0.18, 0.2638], ["H", "1a", 0.9314, 0.4028, 0.1108], ["H", "1a", 0.9777, 0.6007, 0.8301], ["H", "1a", 0.9563, 0.587, 0.2071], ["H", "1a", 0.9761, 0.2663, 0.9281], ["Cu", "1a", 0.1956, 0.0243, 0.9244], ["C", "1a", 0.0008, 0.9065, 0.538], ["C", "1a", 0.0238, 0.4925, 0.1894], ["C", "1a", 0.1023, 0.4489, 0.3342], ["C", "1a", 0.1015, 0.2185, 0.7232], ["C", "1a", 0.2178, 0.3318, 0.3123], ["C", "1a", 0.2483, 0.2949, 0.8575], ["C", "1a", 0.3092, 0.4402, 0.8806], ["C", "1a", 0.3514, 0.7838, 0.3637], ["C", "1a", 0.4168, 0.8654, 0.269], ["C", "1a", 0.4409, -0.001, 0.5817], ["C", "1a", 0.449, 0.506, 1.0017], ["C", "1a", 0.4433, 0.8434, 0.5302], ["C", "1a", 0.4553, 0.2795, 0.0686], ["C", "1a", 0.5241, 0.4237, 0.0978], ["C", "1a", 0.544, 0.5361, 0.6569], ["C", "1a", 0.6881, 0.9463, 0.0433], ["C", "1a", 0.6979, 0.3165, 0.4904], ["C", "1a", 0.7086, 0.0362, 0.9535], ["C", "1a", 0.7281, 0.5667, 0.6633], ["C", "1a", 0.7506, 0.217, 0.389], ["C", "1a", 0.7763, 0.4606, 0.545], ["C", "1a", 0.8263, 0.8847, 0.1122], ["C", "1a", 0.8454, 0.5666, 0.8169], ["C", "1a", 0.8662, 0.0629, 0.9365], ["C", "1a", 0.8834, 0.259, 0.3419], ["C", "1a", 0.8988, 0.9907, 0.6295], ["C", "1a", 0.9074, 0.5023, 0.4926], ["C", "1a", 0.9015, 0.1665, 0.8496], ["C", "1a", 0.9124, 0.7518, 0.4702], ["C", "1a", 0.9637, 0.4025, 0.3924], ["C", "1a", 0.9786, 0.913, 0.086], ["O", "1a", 0.7821, 0.722, 0.3637], ["Cl", "1a", 0.2745, 0.8048, 0.8466]], "relaxed_in": "r²SCAN+rVV10", "starting_structure": "a measured one from the Crystallography Open Database"}, "ground_state": {"method": "r²SCAN+rVV10", "program": "dft", "energy_above_hull_meV_per_atom": 144, "band_gap_eV": 1.83, "magnetic_order": "none"}, "notes_on_the_results": {"notes": ["The gap with spin–orbit coupling is HSE06's, less the 0.02 eV that the coupling takes from the gap in r²SCAN on this structure."]}, "run_times": {"this_property": ["HSE06 single point with band energies (80 atoms, 12 k-points, bands at 7 k-points): 1.8 min on 32 vCPUs (Intel Xeon).", "r²SCAN single point, 2 runs (80 atoms): 44 s (18 k-points) and 84 s (60 k-points) on 16 vCPUs (Intel Xeon).", "r²SCAN single point with band energies, 2 runs (80 atoms, 18 k-points): 99 s (bands at 39 k-points) and 1.9 min (bands at 78 k-points) on 16 vCPUs (Intel Xeon).", "r²SCAN+SOC single point with band energies (80 atoms, 18 k-points, with a search for the band edges over many further k-points): 5.4 min on 16 vCPUs (Intel Xeon).", "Together these used 3.9 vCPU-hours.", "Of these, the runs added for a study of the band edges with spin–orbit coupling (methods run: r²SCAN, r²SCAN+SOC) used 3.0 vCPU-hours.", "A calculation may also rest on runs that weren't added for it."]}}